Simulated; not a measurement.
{"formula": "Co7NiSi16", "space_group": "Fm-3m", "property": "lattice thermal conductivity", "of": {"temperature_K": 300}, "method": {"name": "the phonons' Boltzmann equation with three-phonon, four-phonon and isotope scattering but none by electrons, and wave-like tunnelling between branches, on forces from r²SCAN", "program": "The DFT code, phono3py 4.13 and FourPhonon 1.3, with our own scripts for the force constants", "known_error": "In our test on six metals, against the lattice's part in published calculations that have the electrons' scattering, three came within 15% and three were about 2 to 4 times too high, and four carbides and nitrides that we checked for their high values were 4 to 9 times too high."}, "notes": ["The conductivity is the ordered model's. Scattering by disorder is left out, so the disordered alloy's may be several times lower, above all where it mixes unlike masses.", "The conductivity is a mean over directions, for the perfect lattice as it is at 0 K, whether or not that survives to this temperature.", "The force constants were fitted to the forces in 32 randomly displaced supercells, without the long-range forces of Born charges, which need a gap.", "In r²SCAN the crystal has no gap, or one of under 0.1 eV. Heat that electrons carry, which is most of a good metal's, is left out, and so is their scattering of phonons. In our test, InAs, InSb and black phosphorus, whose calculated gaps are under 0.1 eV, came within 13% of their measured conductivities. Cu, TiC and θ-TaN came within 15% of the lattice's part in published calculations that have that scattering, but W was 4 times as high. Al was about 2 to 3.5 times as high as published even without it. TiN, HfN, TaC and NbC, which were checked for their high values, were 4 to 9 times as high as published lattice parts.", "The strongest bonds set the cubic forces' share, which says little of a loosely held atom.", "The carriers' medians are weighted by the heat that each mode carries, and that of the free path needn't be the product of the other two. These medians follow whichever modes still carry the heat, so more scattering can raise them.", "Branches are counted from the lowest at each wavevector.", "The phonons' mesh has 343 wavevectors, and a listed mode's share of the heat is that of all its equivalent wavevectors together. The modes nearest Γ also stand for the longer waves that the mesh misses, so their shares, and those of the lowest frequencies, depend on the mesh.", "Tunnelling between branches is in the conductivity, and is left out of the shares of the heat and of the medians. Tunnelling isn't calculated again for any figure in grains, with one isotope or without four-phonon scattering.", "The grains' walls are taken to scatter every phonon.", "This cell is nearly made up of copies of a smaller one, whose branches it folds together, so tunnelling's share isn't settled. In our test, on structures that a learned potential relaxed and with its forces, practically pure MgO, Si and AlN in cells of 16 to 64 atoms got 11 to 25% less conductivity than in their own cells, and up to 22% of it counted as tunnelling, against under 1%.", "The heat capacity and the diffusivity too are the vibrations' alone.", "The supercells' electrons are smeared by 0.2 eV, which weakens any anomaly that comes from the Fermi surface.", "Wavevectors q are in the reciprocal axes of the conventional cell."], "structure": {"cell": {"a": 10.639}, "sites": [["Co", "4a", 0, 0, 0], ["Co", "24d", 0, 0.25, 0.25], ["Ni", "4b", 0.5, 0.5, 0.5], ["Si", "32f", 0.1248, 0.1248, 0.1248], ["Si", "32f", 0.3737, 0.3737, 0.3737]], "relaxed_in": "r²SCAN", "starting_structure": "an ordered model of a disordered alloy, made by putting other elements into a structure from the Materials Project or the Crystallography Open Database and relaxing it with the learned potential PET-OMat"}, "values": {"conductivity_W_per_m_K": 23, "isotopically_pure_conductivity_W_per_m_K": 23, "conductivity_in_100_nm_grains_W_per_m_K": 15, "lattice_thermal_diffusivity_mm2_per_s": 8.2, "isochoric_heat_capacity_MJ_per_m3_K": 2.77, "heat_carriers": {"median_free_path_nm": 41, "median_speed_km_per_s": 4.1, "median_lifetime_ps": 8.6, "percent_of_heat_capacity_that_carries_half_the_heat": 1.8}, "frequency_below_which_heat_is_carried_cm-1": {"50%": 112, "90%": 255}, "percent_of_heat_by_frequency_cm-1": {"0 to 50": 10, "50 to 100": 35, "100 to 150": 22, "150 to 200": 16, "200 to 250": 7, "250 to 300": 5, "300 to 350": 4, "over 350": 1}, "percent_of_heat_by_branch": {"1": 15, "2": 15, "3": 24, "4": 4, "5": 3, "6": 1, "7 to 72": 38}, "modes_that_carry_the_most_heat": [{"branch": 3, "at": "q = (1/7, 1/7, 1/7)", "equivalent_wavevectors": 8, "frequency_cm-1": 63, "speed_km_per_s": 8.0, "lifetime_ps": 55, "percent_of_heat": 9.5}, {"branch": 3, "at": "q = (2/7, 0, 0)", "equivalent_wavevectors": 6, "frequency_cm-1": 65, "speed_km_per_s": 7.1, "lifetime_ps": 46, "percent_of_heat": 4.4}, {"branch": 3, "at": "q = (3/7, 1/7, 1/7)", "equivalent_wavevectors": 24, "frequency_cm-1": 112, "speed_km_per_s": 7.2, "lifetime_ps": 14, "percent_of_heat": 4.0}, {"branch": 3, "at": "q = (2/7, 2/7, 0)", "equivalent_wavevectors": 12, "frequency_cm-1": 98, "speed_km_per_s": 7.3, "lifetime_ps": 19, "percent_of_heat": 3.1}, {"branch": 2, "at": "q = (2/7, 0, 0)", "equivalent_wavevectors": 6, "frequency_cm-1": 41, "speed_km_per_s": 4.5, "lifetime_ps": 61, "percent_of_heat": 2.3}, {"branch": 1, "at": "q = (2/7, 0, 0)", "equivalent_wavevectors": 6, "frequency_cm-1": 41, "speed_km_per_s": 4.5, "lifetime_ps": 61, "percent_of_heat": 2.3}, {"branch": 2, "at": "q = (3/7, 1/7, 1/7)", "equivalent_wavevectors": 24, "frequency_cm-1": 63, "speed_km_per_s": 4.1, "lifetime_ps": 23, "percent_of_heat": 2.3}, {"branch": 8, "at": "q = (4/7, 2/7, 0)", "equivalent_wavevectors": 24, "frequency_cm-1": 146, "speed_km_per_s": 6.3, "lifetime_ps": 11, "percent_of_heat": 2.3}], "heat_capacity_weighted_anharmonic_linewidth_percent_of_frequency": 0.65, "cubic_forces_at_classical_thermal_displacements_percent_of_harmonic": 16, "four_phonon_percent_of_heat_carrying_phonons_scattering": 4, "tunnelling_percent_of_conductivity": null}, "ground_state": {"method": "r²SCAN", "program": "dft", "energy_above_hull_meV_per_atom": 0, "magnetic_order": "none"}, "notes_on_the_results": {"notes": ["The conductivity would be 5% higher without four-phonon scattering, and 3% lower in the relaxation-time approximation.", "Our own correction for the longest sound waves, which phono3py's mesh samples poorly, gives 11% of the conductivity.", "A separate calculation of its harmonic spectrum, by frozen waves, found no imaginary mode at its own wavevectors."]}, "run_times": {"this_property": ["Drawing of randomly displaced supercells: 2 s on 4 vCPUs (AMD EPYC).", "r²SCAN single point, 36 runs: from 34 s (72 atoms, 24 k-points) to 2.6 min (120 atoms, 24 k-points) on 16 vCPUs, summing to 39 min.", "phono3py and FourPhonon, phonon Boltzmann transport with three-phonon scattering and randomly sampled four-phonon processes, after a fit of force constants to given forces (24 atoms, 343 three-phonon q-points): 83 s on 16 vCPUs (Intel Xeon).", "Together these used 11 vCPU-hours."]}}